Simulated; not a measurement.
{"formula": "La2AuAl2", "space_group": "C2/m", "property": "orbital make-up of the electronic states", "method": {"name": "r²SCAN, with Löwdin's projections of the states", "program": "our DFT code", "known_error": "In our tests on 61 crystals, our DFT code and VASP agreed within 0.05 eV on a centre and 1 point on a share nine times in ten, but another choice of orbitals often changes a share by 10 to 60% of itself, and typically moves a centre by 0.1 eV, or by 0.3 for an early metal's d and 0.7 for a metal's p."}, "notes": ["Our DFT code projects the states on free atoms' orbitals, made orthogonal by Löwdin's method, and our own script averages over energy, so counts and shares are approximate.", "A shell's centre is the mean energy of the middle 80% of its filled states, over all its element's atoms, and its marks are the means around their 10% and 90% points. Its count includes its share of the bonds, so a formally empty shell has one too.", "Energies are from the Fermi level, and states are counted down to −12 eV, or −17 for La 5d and Al 3p. A shell may have gaps between its marks, so its centre is a mean and needn't be a level. Weight in a distant band can pull a mark far out, and the centre too.", "Densities of states are of both spins, and are converged to about 5%, except beside narrow peaks and in dips. Those at the Fermi level are averaged over about 0.1 eV, so beside a steep edge they take in its tail.", "The rest of the states lies in shells that aren't named, such as most elements' outer s, or in no orbital, as between the atoms. Most metals' empty p shells aren't projected on, so their neighbours' counts and shares take in part of that weight.", "The d shell of La is wide enough to take in part of the neighbours' states, so its weight in the filled states and at the Fermi level can be too high.", "The f shell of La is empty in the free atom, so its count is mixed in from other states, and its weight in the filled states and at the Fermi level depends much on the projection.", "These states are calculated without spin–orbit coupling, which would split Au 5d."], "values": {"filled_shells": {"La 5d": {"electrons_per_atom": 2.2, "centre_eV": -1.76, "lower_mark_eV": -5.4, "upper_mark_eV": -0.2}, "La 4f": {"electrons_per_atom": 0.1, "centre_eV": -1.3, "lower_mark_eV": -4.7, "upper_mark_eV": -0.2}, "Au 5d": {"electrons_per_atom": 9.5, "centre_eV": -4.99, "lower_mark_eV": -5.8, "upper_mark_eV": -4.1}, "Al 3p": {"electrons_per_atom": 2.2, "centre_eV": -1.84, "lower_mark_eV": -5.3, "upper_mark_eV": -0.3}}, "states_at_the_fermi_level_per_eV_per_atom": 0.79, "mean_states_per_eV_per_atom_in_ranges_from_the_fermi_level": {"−1.5 to 0 eV": 0.8, "−0.3 to 0 eV": 0.83, "0 to 0.3 eV": 0.72, "0 to 1.5 eV": 0.7}, "shares_at_the_fermi_level_percent": {"La 5d": 47, "Al 3p": 35, "La 4f": 5, "Au 5d": 3, "the rest": 10}, "states_at_the_fermi_level_per_eV_per_atom_of_its_element": {"La 5d": 0.91, "La 4f": 0.099, "Au 5d": 0.11, "Al 3p": 0.7}}, "structure": {"cell": {"a": 11.041, "b": 4.71, "c": 11.217, "beta": 118.29}, "sites": [["La", "4i", 0.0793, 0, 0.3883], ["La", "4i", 0.3167, 0, 0.8258], ["Au", "4i", 0.3805, 0, 0.1503], ["Al", "4i", 0.0913, 0, 0.9482], ["Al", "4i", 0.3774, 0, 0.3875]], "relaxed_in": "r²SCAN", "starting_structure": "a calculated one from the Alexandria database"}, "ground_state": {"method": "r²SCAN", "program": "our DFT code", "energy_above_hull_meV_per_atom": 55, "magnetic_order": "none"}, "notes_on_the_results": {"notes": ["Within 1.5 eV of the Fermi level the density of states, per eV and atom and averaged over about 0.1 eV, is highest (0.99) at −0.30 eV. It stays above half of that from −1.53 to +0.68 eV, which reaches beyond those 1.5 eV. Within 1.5 eV of the Fermi level it is lowest (0.35) at +0.80 eV."]}, "run_times": {"this_property": ["Our DFT code, r²SCAN single point with density of states (10 atoms, 9×9×9 k-mesh, 16×16×16 k-mesh for the density of states): 2.0 min on 16 vCPUs (AMD EPYC)."]}}